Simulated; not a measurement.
{"formula": "Zr3Sb", "space_group": "I-4", "property": "surface energy and work function", "of": {"face": "(1 0 0)", "termination": "Zr, with Sb at 0.12 Å beneath it as cut"}, "method": {"name": "r²SCAN on a slab", "program": "dft", "known_error": "In our r²SCAN tests, work functions were 0.2 eV too low on average and up to 0.7 (37 faces of 16 crystals), and five elements' mean surface energies within 21% of measurement; compounds' are untested."}, "notes": ["The surface stress is rough: in our test on one face of a metal, it went from 0.8 to 1.9 N/m with the mesh and the thickness.", "The cut breaks 24.6 Zr–Zr (3.04 to 3.65 Å) and 12.3 Zr–Sb (2.94 to 3.07 Å) bonds per nm², for the two new faces together.", "The slab is bare and stoichiometric. A learned potential (PET-OMat) chose its cut and starting positions, from which r²SCAN relaxed it. A reconstruction may have been missed, and no other thickness was tried.", "The values leave out spin–orbit coupling."], "caution": "The crystal's structure or ground state is in some doubt; see the notes after the results.", "values": {"surface_energy_J_per_m2": 1.64, "work_function_eV": 3.51, "tensile_surface_stress_averaged_over_directions_N_per_m": 0.7, "outer_atoms_move_out_from_slab_middle_A": {"Zr": -0.23}}, "structure": {"cell": {"a": 11.403, "c": 5.71}, "sites": [["Zr", "8g", 0.0257, 0.1423, 0.2243], ["Zr", "8g", 0.0804, 0.6063, 0.039], ["Zr", "8g", 0.1835, 0.7158, 0.4881], ["Sb", "8g", 0.0362, 0.21, 0.7217]], "relaxed_in": "r²SCAN", "starting_structure": "a calculated one from the Materials Project", "slab": {"atoms": 32, "thickness_A": 11.4, "surface_cell": {"a": 5.71, "b": 11.4, "gamma": 90.0}}}, "ground_state": {"method": "r²SCAN", "program": "dft", "energy_above_hull_meV_per_atom": 0, "magnetic_order": "none"}, "notes_on_the_results": {"notes": ["Another cut of this face gives 1.69 J/m².", "The remaining notes are on the crystal's structure and ground state.", "Only estimates put some other structures of this formula higher, so one may still be lower. They rest partly on a stored DFT result in the DFT code's r²SCAN+rVV10, shifted by a fit to the scale of the DFT code's r²SCAN, and partly on a structure that a learned potential relaxed, and DFT didn't."]}, "run_times": {"this_property": ["The learned potential PET-OMat, first guess at the structure, which DFT may not use (16 atoms): 12 s on 4 vCPUs (AMD EPYC).", "The learned potential PET-OMat, screening and relaxations of candidate slabs, 3 runs (at most 112 atoms): from 63 s (1 face) to 4.8 min (15 faces) on 16 vCPUs, summing to 7.1 min.", "r²SCAN relaxation in a fixed cell, 5 runs (32 atoms, cell with vacuum): from 70 s (28 k-points, 6 steps) to 2.0 min (25 k-points, 6 steps) on 16 vCPUs (AMD EPYC), summing to 8.0 min.", "r²SCAN single point, 8 runs: from 53 s (32 atoms, 50 k-points, cell with vacuum) to 1.8 min (16 atoms, 900 k-points) on 16 vCPUs (AMD EPYC), summing to 11 min.", "Together these used 6.9 vCPU-hours.", "These runs were for 5 cuts of its faces together."]}}